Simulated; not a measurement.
{"formula": "Cs2SeBr6", "space_group": "Fm-3m", "property": "Bader charges", "method": {"name": "r²SCAN+rVV10, with Bader's analysis of the density", "program": "our DFT code", "known_error": "In our tests on over 100 crystals, our DFT code's and VASP's mean charges of an element differed by 0.01 e in the median, and by about 0.3 e at most, in perchlorates, where our DFT code's match a calculation with all the electrons."}, "notes": ["A Bader charge is not an oxidation state: in a salt it's usually smaller, and in an alloy it also counts how the atoms share the space.", "Our own script averages the atoms' charges, and gives any maximum of the density on a bond between two like atoms of a non-metal or metalloid to those atoms.", "The remaining notes are on the crystal's structure and ground state.", "The gap of a halide in r²SCAN+rVV10 is typically 25 to 35% too narrow, by our tests."], "values": {"mean_charges_e": {"Cs": 0.85, "Se": 0.87, "Br": -0.43}, "mean_basin_volumes_Å3": {"Cs": 36.4, "Se": 15.8, "Br": 35.9}}, "structure": {"cell": {"a": 10.679}, "sites": [["Cs", "8c", 0.25, 0.25, 0.25], ["Se", "4a", 0, 0, 0], ["Br", "24e", 0.2426, 0, 0]], "relaxed_in": "r²SCAN+rVV10", "starting_structure": "a calculated one, made by putting other elements into a structure from the Materials Project or the Crystallography Open Database and relaxing it with the learned potential PET-OMat"}, "ground_state": {"method": "r²SCAN+rVV10", "program": "our DFT code", "energy_above_hull_meV_per_atom": 0, "magnetic_order": "none"}, "run_times": {"this_property": ["Our DFT code, r²SCAN+rVV10 single point with Bader charges (9 atoms, 5×5×5 k-mesh): 25 s on 4 vCPUs (Intel Xeon)."]}}